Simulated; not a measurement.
{"formula": "BaMn2(PO4)2", "space_group": "I4_1/acd", "property": "altermagnetism and spin splitting", "method": {"name": "r²SCAN+U (U = 1.7 eV on Mn)", "program": "dft", "known_error": "Its classing of a given order agreed with a second analysis for all 137 antiferromagnets in our tests, and r²SCAN overstated the largest splitting by 40% in the one metal that we set against photoemission (Yang et al., arXiv:2405.12575)."}, "notes": ["These values belong to the calculated collinear order, which may well not be the real one, and another order would have others.", "The remaining notes are on the crystal's structure and ground state.", "In our tests on oxides of divalent Mn or Ni, the gap in r²SCAN with a U was mostly too narrow, by up to 1.8 eV.", "r²SCAN+U can choose the wrong magnetic order, or give one to a crystal that really has none."], "values": {"is_altermagnet": true, "largest_spin_moment_within_a_sphere_μB": 4.21, "wave_type": "d", "mean_splitting_in_the_top_1_eV_of_filled_states_eV": 0.013, "mean_splitting_in_the_bottom_1_eV_of_empty_states_eV": 0.006, "largest_splitting_in_those_filled_states_eV": 0.095, "is_clearly_below_other_sorts_of_order": false, "best_other_order_less_best_altermagnet_meV_per_magnetic_atom": 0.5}, "structure": {"origin_choice": 2, "cell": {"a": 12.261, "c": 8.467}, "sites": [["Ba", "8a", 0, 0.25, 0.375], ["Mn", "16f", 0.1713, 0.4213, 0.125], ["P", "16e", 0.0737, 0, 0.25], ["O", "32g", -0.0002, 0.0819, 0.1625], ["O", "32g", 0.1463, 0.0652, 0.3671]], "relaxed_in": "r²SCAN+U (U = 1.7 eV on Mn)", "starting_structure": "a calculated one from the Open Quantum Materials Database"}, "ground_state": {"method": "r²SCAN+U", "program": "dft", "energy_above_hull_meV_per_atom": 0, "magnetic_order": "antiferromagnetic"}, "notes_on_the_results": {"notes": ["In the calculated order, spins are opposed in all of the Mn–Mn pairs at 2.86 Å. The real crystal's pattern can be another.", "It is an altermagnet, of d-wave type. No translation or inversion takes one spin's atoms to the other's, but a fourfold screw rotation does. So the two spins' bands are split, with a sign that changes across two surfaces through Γ. Of the orders that were searched, the best that isn't an altermagnet lies within 0.5 meV per Mn of it, which is too close to rank. That compares the best order of each sort on the structure and k-points of the search's rougher runs, and so leaves out what each gains by relaxing. An order that alternates from cell to cell is no altermagnet. For each of the 3 distinct ways to double the cell, the one that is most like this order was also run, with no atom moved from this order's own relaxed structure. The lowest of those, which alternates across the (100) planes, lies 0.5 meV per Mn higher. The energy that is given for the best other order counts the lowest of the doubled cells too.", "The splittings leave out spin–orbit coupling, and are between each band and the same band of the other spin at its k-point. A mean splitting is over a mesh of 251 k-points that is skewed to keep off the planes where symmetry allows no splitting. The largest splitting found in the top 1 eV of the filled states is 0.095 eV, between −0.44 and −0.35 eV from the valence top, at a point near k = (0.37, 0.29, 0.05). Bands are paired in order of energy, which understates a splitting where they cross. Here k is in the reciprocal axes of the conventional cell."]}, "run_times": {"this_property": ["r²SCAN+U single point with band energies (52 atoms, 81 k-points, bands at 125 k-points, spin-polarised): 91 s on 16 vCPUs (AMD EPYC).", "r²SCAN+U single point, 4 runs (spin-polarised): from 36 s (52 atoms, 32 k-points) to 2.4 min (104 atoms, 16 k-points) on 16 vCPUs (Intel Xeon), summing to 4.7 min.", "Together these used 1.7 vCPU-hours."]}}